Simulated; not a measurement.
{"formula": "Mg5Zn2In", "space_group": "I4/mcm", "property": "Bader charges", "method": {"name": "r²SCAN, with Bader's analysis of the density", "program": "our DFT code", "known_error": "In our tests on over 100 crystals, our DFT code's and VASP's mean charges of an element differed by 0.01 e in the median, and by about 0.3 e at most, in perchlorates, where our DFT code's match a calculation with all the electrons."}, "notes": ["A Bader charge is not an oxidation state: in a salt it's usually smaller, and in an alloy it also counts how the atoms share the space.", "Our own script averages the atoms' charges, and gives any maximum of the density on a bond between two like atoms of a non-metal or metalloid to those atoms.", "Electrons between the atoms, as in an electride, count as an atom's unless the density has a maximum there."], "structure": {"cell": {"a": 7.091, "c": 13.165}, "sites": [["Mg", "4c", 0, 0, 0], ["Mg", "16l", 0.1654, 0.6654, 0.1449], ["Zn", "8h", 0.3739, 0.8739, 0], ["In", "4a", 0, 0, 0.25]], "relaxed_in": "r²SCAN", "starting_structure": "a calculated one from the Alexandria database"}, "values": {"mean_charges_e": {"Mg": 1.41, "Zn": -2.12, "In": -2.84}, "mean_basin_volumes_Å3": {"Mg": 8.5, "Zn": 35.3, "In": 52.1}}, "ground_state": {"method": "r²SCAN", "program": "our DFT code", "energy_above_hull_meV_per_atom": 43, "magnetic_order": "none"}, "run_times": {"this_property": ["Our DFT code, r²SCAN single point with Bader charges (16 atoms, 245 k-points): 38 s on 4 vCPUs (AMD EPYC)."]}}